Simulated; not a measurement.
{"formula": "BeCdSn2P4", "space_group": "I-4", "property": "Pockels effect", "method": {"name": "r²SCAN perturbation theory for χ⁽²⁾, the Raman tensors, the Born charges and the vibrations at Γ, in a clamped cell at 0 K and at low optical frequency", "program": "The DFT code, with our own scripts for combining those by Veithen, Gonze and Ghosez's formula", "known_error": "In our tests on three crystals whose gaps in r²SCAN are under 1.5 eV, CdSe's r was 0.9 times the measured one, GaAs's 1.4 times, and CuCl's had the wrong sign."}, "notes": ["r is in Voigt's notation, with x, y and z along a, b and c. Symmetry gives the entries that aren't listed, and all change sign in the inverted crystal.", "Each largest value is over all polarisations of the light and directions of the field. The field's sense, which isn't given, is the one that makes r positive, and its parts' signs follow that.", "A field E changes the refractive index n by −n³rE/2.", "The values leave out spin–orbit coupling.", "The remaining notes are on the crystal's structure and ground state.", "The gap in r²SCAN is typically 20 to 30% too narrow, by our tests."], "values": {"largest_r_pm_per_V": 2.23, "largest_n3r_pm_per_V": 74.4, "largest_n3r_over_the_permittivity_along_the_field_pm_per_V": 5.86, "of_the_largest_r": {"light_polarised": "at θ = 54° from z and φ = 33° from x", "field": "at θ = 57° from z and φ = 31° from x", "electrons_part_pm_per_V": 2.64, "ions_part_pm_per_V": -0.41, "clamped_permittivity_along_the_field": 12.7, "vibrations_that_give_most": [{"frequency_cm-1": 248, "part_pm_per_V": 0.36, "kinetic_energy": "60% on P, 18% on Sn and 13% on Be"}, {"frequency_cm-1": 478, "part_pm_per_V": -0.3, "kinetic_energy": "82% on Be and 18% on P"}, {"frequency_cm-1": 332, "part_pm_per_V": -0.25, "kinetic_energy": "85% on P and 14% on Sn"}]}, "r_pm_per_V": {"r41": 1.75, "r63": 1.73, "r51": 0.87, "r13": 0.77}, "electrons_parts_pm_per_V": {"r41": 2.14, "r63": 2.14, "r51": 0.83, "r13": 0.83}, "ions_parts_pm_per_V": {"r41": -0.38, "r63": -0.42, "r51": 0.04, "r13": -0.07}, "refractive_indices_for_light_polarised": {"across c": 3.215, "along c": 3.222}}, "structure": {"cell": {"a": 5.638, "c": 11.347}, "sites": [["Be", "2a", 0, 0, 0], ["Cd", "2c", 0, 0.5, 0.25], ["Sn", "2b", 0, 0, 0.5], ["Sn", "2d", 0, 0.5, 0.75], ["P", "8g", 0.2232, 0.2279, 0.8858]], "relaxed_in": "r²SCAN", "starting_structure": "a calculated one from the Open Quantum Materials Database"}, "ground_state": {"method": "r²SCAN", "program": "dft", "energy_above_hull_meV_per_atom": 28, "magnetic_order": "none"}, "notes_on_the_results": {"notes": ["The electrons' response keeps r²SCAN's own gap, which is about 1.2 eV on its k-mesh, though a mesh can miss the band edges. The cell is clamped, as above its acoustic resonances, so the part that a piezoelectric strain adds is left out.", "The product n³r is largest for about the same light and field as r.", "The ratio of n³r to the clamped permittivity along the field is largest for about the same light and field as r."]}, "run_times": {"this_property": ["r²SCAN DFPT Raman tensors and χ⁽²⁾ with their ground state (8 atoms, 4×4×4 k-mesh, 9×9×9 k-mesh for the density and further k-points of its own for the field's response): 14 min on 16 vCPUs (AMD EPYC).", "r²SCAN DFPT Γ-point phonons, permittivity and Born charges with their ground state (8 atoms, 128 k-points, 432-point k-mesh for the density and further k-points of its own for the field's response): 75 s on 16 vCPUs (AMD EPYC).", "Together these used 4.1 vCPU-hours."]}}